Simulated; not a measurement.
{"title": "Dissociative adsorption, on W(110), with half a layer of O in threefold hollows (2×1): MoO₂Cl₂ dissociates at its bond to Cl", "sort": "dissociative adsorption", "process": "Steps of this sort occur in chemical vapour and atomic layer deposition. These molecules and this surface are one of many combinations that were calculated for comparison, and need not be a working process.", "equation": "MoO₂Cl₂ → MoO₂Cl* + Cl*", "notation": "A star marks what is bound to the surface.", "surface": "W(110), with half a layer of O in threefold hollows (2×1)", "molecules": ["MoO₂Cl₂, dichlorodioxomolybdenum"], "series": [{"series": "on several surfaces: MoO₂Cl₂ dissociates at its bond to Cl", "what_changes": "the surface", "here": "W(110), with half a layer of O in threefold hollows (2×1)"}], "method": {"slab": "The slab was cut from the bulk crystal, with 4 atomic layers. The lowest 2 are held at the bulk's places. The cell has r²SCAN+rVV10's own lattice constants. For this record DFT relaxed all but the 32 held atoms of the slab's 72 (W₆₄O₈), in a periodic cell of 10.95 by 10.95 Å at 109° (1.13 nm²) that is 22.5 Å high.", "dft": "Plane-wave PAW DFT in our DFT code, with a cutoff of 540 eV (around which the plane waves fade out), a 3×3 mesh of k-points centred on Γ, Gaussian smearing of 0.2 eV and a dipole correction. Each gas is one molecule in a box, at the same cutoff. Structures were converged on r²SCAN+rVV10's own forces, to 0.03 eV/Å unless a doubt says otherwise, by our optimiser, in which a learned potential only chooses the next point. Each energy is then a single point with a search for lower electronic states, magnetic ones included. The values in rev-vdW-DF2 and RPBE are such single points on r²SCAN+rVV10's structures, and not those methods' own minima or saddles. RPBE has no dispersion term, so can put a state that dispersion binds, as it does a large adsorbed molecule, far too high.", "search": "Paths were searched with the potential PET-MAD (PET-MAD-S 1.6, learned from r²SCAN without spin), with D3(BJ) added. From 18 choices of reacting atoms it relaxed 212 poses with the bonds half made, tried to climb from 32 of them to saddles, and drove the bonds from 20 other starts, and found 26 paths, repeats included. The choices were of these sorts: with the molecule's Mo brought to an O atom bonded to three W, and its Cl to a W atom bonded to one O and ten W; with the molecule's Mo brought to an O atom bonded to three W, and its Cl to a W atom bonded to two O and ten W; over one W atom; with the molecule's Mo brought to a W atom bonded to one O and ten W, and its Cl to a W atom bonded to one O and ten W; with the molecule's Mo brought to a W atom bonded to two O and ten W, and its Cl to a W atom bonded to one O and ten W; with the molecule's Mo brought to a W atom bonded to one O and ten W, and its Cl to a W atom bonded to two O and ten W; with only the ligand brought to a W atom bonded to one O and ten W. A second learned potential made 179 further searches for saddles and relaxed 200 poses of the adsorbed gas. The path that is given began as the second potential's proposal. 2 of the lowest paths were then tried in DFT. A lower path, or another reaction altogether, may exist. Any barrier between the gas and the path's start wasn't searched for in DFT.", "zero_point_terms": "They are harmonic, from the vibrations of 7 atoms at and around the reacting bonds, with all the others held. Each is for r²SCAN+rVV10's own states, and needn't suit a method whose value is between others.", "warnings": "The optimiser's points go through the program's interface for dynamics, which can warn of a trajectory's energy whenever the search jumps to an unrelated structure. A real change of electronic state at a given structure shows against its single point, and is then listed as a doubt."}, "known_errors": ["This sort of step missed our check against measurements. Against 10 barriers from the gas to the dissociation of H₂, CH₄ and NH₃ on elemental metals, derived from experiments, r²SCAN+rVV10 was off by 0.34 eV on average (55% of their mean size), and too low in 9. Of 24 differences over 0.3 eV between those cases, r²SCAN+rVV10 had the right sign in 24, and was off by 0.26 eV (35%) on average. Most of the references are for a rigid face, where ours relaxes. That of H₂ on Ru is on the way in from the gas, where ours is a later saddle. No precursor was checked.", "In 97 random steps of this kind, searched with one potential, a second search with twice the tries found a path more than 0.1 eV lower, or one with no barrier, in 16, where barriers averaged 0.9 eV. Three slower ones hadn't ended, and neither search can find a mechanism that wasn't among its routes.", "On our structures, mostly of non-metals, VASP's single points repeated 133 of r²SCAN+rVV10's barriers to 0.008 eV on average (1% of their mean size), and 159 reaction energies to 0.012 eV (1%). A finer k-mesh moved such values by under 0.01 eV on average (under 1%), and by 0.17 eV at most.", "Energies are electronic ones, extrapolated to no smearing, with no zero-point, thermal or entropy terms and no spin–orbit coupling. They hold for this slab and coverage, and the slab's size wasn't varied for this case."], "doubts": ["Some of these results are doubtful; see the notes after them."], "reacting_bonds": {"site_and_mechanism": "with the molecule's Mo brought to a W atom bonded to two O and ten W, and its Cl to a W atom bonded to one O and ten W", "bonds_to_break": ["Mo73–Cl76"], "pairs_that_the_search_drew_together": ["Mo73–W53", "Cl76–W57"]}, "outcome": "No barrier was found along this path. DFT followed it downhill to the reacted state. It starts 2.14 eV below the reactants apart, with the gas's nearest atom 2.0 Å from one of the surface's. That took a rough scan of the bonds' lengths out of a shallow minimum, which rose by no more than 0.04 eV.", "values": [{"quantity": "barrier from the path's start to its end", "definition": "No saddle was found, in r²SCAN+rVV10. The other methods didn't test that.", "eV": null}, {"quantity": "reaction energy", "definition": "The energy of the path's end less that of the reactants apart. It's negative where the step releases energy. The product is the minimum in which this path ends, and may not be the lowest.", "eV": {"r²SCAN+rVV10": -2.65, "rev-vdW-DF2": -2.21, "RPBE": -0.4}, "agreement": "The slab's 2 methods with dispersion agree on the sign, and span 0.44 eV, or 17% of r²SCAN+rVV10's value. RPBE, without dispersion, has the same sign as r²SCAN+rVV10.", "zero_point_term_to_add_eV": {"r²SCAN+rVV10": 0.01}}, {"quantity": "reaction energy to the lowest product found", "definition": "The same equation's energy, to the lowest product of a separate search over sites and conformers, which a learned potential proposed and DFT relaxed. No path to that product was calculated. This case's series take this value. Its route or site, before it relaxed: with the molecule's Mo brought to an O atom bonded to three W, and its Cl to a W atom bonded to one O and ten W. In it O72 is bonded to W64, W61, W60 and Mo73; Mo73 is bonded to O75, O74, O72, Cl77, W64, W49, W52 and W61; Cl76 is bonded to W59, W55 and W60.", "eV": {"r²SCAN+rVV10": -2.78, "rev-vdW-DF2": -2.31, "RPBE": -0.49}, "agreement": "The slab's 2 methods with dispersion agree on the sign, and span 0.47 eV, or 17% of r²SCAN+rVV10's value. RPBE, without dispersion, has the same sign as r²SCAN+rVV10."}], "notes": ["DFT's first path had no barrier, and ended on the surface, before anything left, at -2.48 eV from the reactants apart in r²SCAN+rVV10. It then tried the proposed paths whose products the potential put lower. This record gives the second path. The first's last energy is -2.48 eV."], "states": {"about": "All of these are r²SCAN+rVV10's, unless a key names another method. An atom's number is its place in the cell, and a bonded neighbour is any atom within about 1.3 times the sum of the covalent radii, which at a saddle can be a mere contact. Energies count from the surface before the step, with any arriving gas far away. Where a molecule has no bound empty level, its LUMO is a state of its box. A d band's centre is taken from 10 eV below the Fermi level to 5 eV above. The dipole is the whole cell's, and is positive where its positive end is on top.", "in_order": [{"state": "the surface before the step", "is": "a minimum", "bonded_neighbours_Å": {"W53": "O65 2.05, O68 2.07, 10 W at 2.63 to 3.19", "W57": "O69 2.04, 10 W at 2.63 to 3.20"}, "bader_charges_e": {"W53": 0.65, "W57": 0.38}, "work_function_eV": 5.13, "d_band_centres_from_the_fermi_level_eV": {"W53": -0.48, "W57": -0.55}, "dipole_e_Å": 0.0}, {"state": "the arriving gas", "is": "a molecule of MoO₂Cl₂", "lengths_Å": {"Mo73–Cl76": 2.25}, "bonded_neighbours_Å": {"Mo73": "O74 1.68, O75 1.68, Cl77 2.25, Cl76 2.25", "Cl76": "Mo73 2.25"}, "bader_charges_e": {"Mo73": 2.46, "Cl76": -0.48}, "homo_lumo_gap_eV": {"r²SCAN+rVV10": 4.18}}, {"state": "the path's start", "is": "a minimum", "energy_eV": -2.14, "lengths_Å": {"Mo73–Cl76": 2.38, "Mo73–W53": 3.42, "Cl76–W57": 2.62}, "other_bonds_since_the_reactants": "W54–O74, W57–Mo73, W58–Mo73, W58–O74 and W59–O74 formed, and Mo73–O74 lengthened by over a fifth"}, {"state": "the path's end", "is": "a minimum", "energy_eV": -2.65, "lengths_Å": {"Mo73–Cl76": 3.5, "Mo73–W53": 3.1, "Cl76–W57": 2.69}, "bonded_neighbours_Å": {"W53": "O65 2.04, O68 2.08, 10 W at 2.65 to 3.22, Mo73 3.10", "W57": "O69 2.09, 10 W at 2.62 to 3.41, Cl76 2.69, Mo73 2.87", "Mo73": "O75 1.66, O74 1.98, Cl77 2.27, W58 2.77, W57 2.87, W53 3.10, W54 3.40", "Cl76": "W60 2.43, W56 2.58, W57 2.69"}, "bader_charges_e": {"W53": 0.6, "W57": 0.59, "Mo73": 1.72, "Cl76": -0.54, "sum over the atoms from the gas": -1.17}, "work_function_eV": 5.53, "dipole_e_Å": -0.27, "other_bonds_since_the_reactants": "W54–Mo73, W54–O74, W56–Cl76, W57–Mo73, W58–Mo73, W58–O74 and W60–Cl76 formed"}]}, "structures": {"about": "Positions in Å of the reacting groups and the atoms that hold them, with the vacuum along +z. The slab is periodic in its plane, so two bonded atoms may be printed a cell apart. The minima and saddles are r²SCAN+rVV10's.", "the path's start": "W53 6.34 5.13 12.68; W54 5.46 7.74 12.73; W56 7.30 2.56 12.71; W57 8.97 5.27 12.86; W58 8.16 7.78 12.67; W59 7.16 10.40 12.74; W60 9.95 2.62 12.68; Mo73 7.88 6.84 15.21; O74 6.91 8.49 14.12; O75 9.12 7.50 16.06; Cl76 8.50 4.54 15.33; Cl77 6.04 6.73 16.57", "the path's end": "W53 6.31 5.12 12.67; W54 5.47 7.75 12.72; W56 7.31 2.58 12.74; W57 8.95 5.30 12.91; W58 8.14 7.78 12.66; W59 7.19 10.45 12.69; W60 9.99 2.60 12.73; Mo73 7.59 6.58 15.10; O74 6.88 8.23 14.28; O75 8.96 6.95 15.96; Cl76 8.79 3.31 14.72; Cl77 6.40 5.14 16.40"}, "notes_on_the_results": {"doubts": ["Off the path, the search met a minimum at -2.49 eV in r²SCAN+rVV10, in which bonds have already changed (W49–O75, W52–Mo73, W52–O75, W63–Mo73, W64–Mo73, W64–O75 and O71–Mo73 formed, and Mo73–O75 lengthened by over a fifth). So there may be an easier way, and no value counts from it.", "The program warned of the lowest product in rev-vdW-DF2 (density in vacuum).", "By the path's start, W54–O74, W57–Mo73, W58–Mo73, W58–O74 and W59–O74 formed, and Mo73–O74 lengthened by over a fifth too. The equation doesn't show that, and the energies include it.", "The single point of the path's start has a force of 0.52 eV/Å, where the run that made its structure had 0.03. That run had no spin, and the single point has moments."]}, "run_times": ["search for the step's paths with the learned potential PET-MAD and D3(BJ) (77 atoms): 1,073 s on 16 vCPUs (AMD EPYC).", "first guesses at the step's saddles with the learned potential PET-MAD and D3(BJ) (77 atoms): 249 s on 16 vCPUs (AMD EPYC).", "searches for saddles and their ends with a learned potential, and not DFT, 3 runs (77 atoms): 27 to 163 s each on one shared H100.", "turning groups about their bonds, with no energies: 2 s on 4 vCPUs (Intel Xeon).", "relaxations with a learned potential, and not DFT, 2 runs (77 atoms): 54 to 109 s each on one shared H100.", "checks of the proposed structures with the learned potential PET-MAD and D3(BJ), 2 runs (77 atoms): 15 to 65 s each on 8 vCPUs (AMD EPYC, Intel Xeon).", "r²SCAN+rVV10 relaxation in our DFT code, with the learned potential PET-MAD choosing the steps, 18 runs (72 to 77 atoms): 97 to 3,476 s each on 16 vCPUs (AMD EPYC, Intel Xeon, Intel Xeon 6975P-C).", "r²SCAN+rVV10 single point in our DFT code, with a search for lower electronic states, 22 runs (72 to 77 atoms): 465 to 3,511 s each on 16 vCPUs (AMD EPYC, Intel Xeon).", "r²SCAN+rVV10 relaxation of a molecule in our DFT code, with the learned potential PET-MAD choosing the steps (5 atoms): 17 s on 8 vCPUs (AMD EPYC).", "r²SCAN+rVV10 single point of a molecule in our DFT code, with a search for lower electronic states (5 atoms): 25 s on 8 vCPUs (AMD EPYC).", "r²SCAN+rVV10 search for saddles and their ends in our DFT code, with the learned potential PET-MAD choosing the steps, 2 runs (77 atoms): 6,564 to 19,792 s each on 16 vCPUs (AMD EPYC, Intel Xeon).", "r²SCAN+rVV10 relaxation in our DFT code, with the learned potential PET-MAD choosing the steps, 2 runs (77 atoms): 646 to 655 s each on 32 vCPUs (AMD EPYC, Intel Xeon).", "r²SCAN+rVV10 single point in our DFT code, with a search for lower electronic states, 2 runs (77 atoms): 519 to 945 s each on 32 vCPUs (Intel Xeon).", "search for the lowest product with the learned potential PET-MAD and D3(BJ) (77 atoms): 170 s on 16 vCPUs (Intel Xeon).", "rev-vdW-DF2 single point in our DFT code, with a search for lower electronic states, 4 runs (72 to 77 atoms): 397 to 1,188 s each on 16 vCPUs (AMD EPYC, Intel Xeon, Intel Xeon Platinum 8259CL).", "RPBE single point in our DFT code, with a search for lower electronic states, 4 runs (72 to 77 atoms): 289 to 451 s each on 16 vCPUs (AMD EPYC, Intel Xeon).", "rev-vdW-DF2 single point of a molecule in our DFT code, with a search for lower electronic states (5 atoms): 18 s on 8 vCPUs (AMD EPYC).", "RPBE single point of a molecule in our DFT code, with a search for lower electronic states (5 atoms): 9 s on 8 vCPUs (AMD EPYC).", "rev-vdW-DF2 single points on 2 structures in our DFT code, with a search for lower electronic states, 2 runs (77 atoms): 1,469 to 2,994 s each on 16 vCPUs (Intel Xeon).", "RPBE single points on 2 structures in our DFT code, with a search for lower electronic states, 2 runs (77 atoms): 663 to 2,295 s each on 16 vCPUs (AMD EPYC, Intel Xeon).", "r²SCAN+rVV10 force constants by finite differences in our DFT code, 6 runs (72 to 77 atoms): 349 to 4,018 s each on 16 vCPUs (AMD EPYC, Intel Xeon).", "r²SCAN+rVV10 force constants by finite differences in our DFT code (5 atoms): 70 s on 8 vCPUs (AMD EPYC)."]}